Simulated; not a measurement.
{"formula": "Rb2Te3", "space_group": "Pnma", "property": "point defect", "of": {"defect": "Sb on Te's site", "site": ["Te", "4c", 0.376, 0.25, 0.1744]}, "method": {"name": "r²SCAN+rVV10 supercell at one k-point, searched from several starting structures in PBEsol, corrected for its size, and set against HSE06's band edges", "program": "VASP 6.6.1, with our DFT code for the band edges and the permittivity, and pydefect 0.10.1 for the correction", "known_error": "Twenty-four acceptors' levels were 0.26 eV from measured ones on average, and mostly too deep; formation energies were 0.5 eV off for Schottky and Frenkel pairs, nearly all in halides, and a like calculation of neutral oxygen vacancies was 0.8 eV off."}, "notes": ["The remaining notes are on the crystal's structure and ground state.", "Without spin–orbit coupling, a narrow gap in r²SCAN+rVV10 of a compound of Sb, Te, Hg or Tl can be too wide as well as too narrow."], "caution": "Some of these results are doubtful; see the notes after them.", "structure": {"cell": {"a": 16.203, "b": 10.618, "c": 4.646}, "sites": [["Rb", "8d", 0.1234, 0.0314, 0.2188], ["Te", "4c", 0.0139, 0.25, 0.7024], ["Te", "4c", 0.2413, 0.25, 0.7822], ["Te", "4c", 0.376, 0.25, 0.1744]], "relaxed_in": "r²SCAN+rVV10", "starting_structure": "a measured one from the Crystallography Open Database"}, "values": {"host_band_gap_eV": 1.39, "stable_charges": [1, 0, -1], "transition_levels": [{"charges": "+1/0", "above_valence_band_eV": 0.15, "below_conduction_band_eV": 1.24}, {"charges": "0/-1", "above_valence_band_eV": 0.97, "below_conduction_band_eV": 0.42}], "formation_energy_with_fermi_level_at_valence_band_top_eV": {"+1": 0.46, "0": 0.61, "-1": 1.57}, "formation_energy_with_fermi_level_in_mid_gap_eV": 0.61, "growth_for_these_energies": {"favours_the_defect": "most", "chemical_potentials_from_elements_at_0_K_eV": {"Sb": -0.19, "Te": -0.11}, "in_equilibrium_with": ["solid RbSbTe₂ (structure by analogy)", "solid Rb₃SbTe₃ (structure by analogy)"]}, "unpaired_electrons": {"+1": 0, "0": 1, "-1": 0}, "capture_of_a_carrier": {"charge_before": -1, "captures": "hole", "zero_phonon_line_eV": 0.97, "relaxation_energy_eV": 0.22, "mean_phonon_energy_meV": 12, "huang_rhys_factor": 18.4, "classical_barrier_to_nonradiative_capture_eV": 0.63, "emission_peak_if_radiative_eV": 0.75, "emission_width_at_300_K_eV": 0.25}}, "ground_state": {"method": "r²SCAN+rVV10", "program": "our DFT code", "energy_above_hull_meV_per_atom": 0, "magnetic_order": "none"}, "notes_on_the_results": {"notes": ["Charges from +1 to −1 were calculated, in a supercell of 60 atoms whose images lie 10.6 Å apart. There, at one mean-value k-point, away from Γ, VASP relaxed ten defect structures with PBEsol, and then, with r²SCAN+rVV10, the best at each charge that the defect held. A relaxation stops, often at its first step in the second functional, once it is predicted to gain under 4 meV more in the first or 8 meV in the second, and that gain is counted. One that runs out of steps may have up to 50 meV left. The size correction (after Kumagai and Oba) uses a static permittivity of 5.3 to 17.6 by axis. Of three sites it is on the one that is lowest at a charge of −1, by 0.45 and 0.46 eV in PBEsol. Its other charges were started only there, and on another site its levels may differ.", "Aligned by the mean electrostatic potential, HSE06's valence-band top lies 0.29 eV below r²SCAN+rVV10's, and its conduction-band bottom 0.18 eV above r²SCAN+rVV10's, whose gap is 0.92 eV with the supercell's settings. These values leave out spin–orbit coupling, which hardly changes the ground state's gap. Unless it is said below, a deep level stays put while those edges move, so its depth changes by that edge's shift.", "At a charge of −1, it has 3 Te at 2.91 to 3.55 Å, where Te had 3 Te at 2.84 to 3.57 Å. At a charge of 0, with one unpaired electron and 51% of the atoms' spin on one Sb, it has 2 Te at 2.85 Å, where Te had 2 Te at 2.84 Å. At a charge of +1, it has 2 Te at 2.81 Å, where Te had 2 Te at 2.84 Å.", "At a charge of −1 the defect can capture a hole from the valence-band top, which frees 0.97 eV. The atoms then move, by 3.2 amu^½ Å in mass-weighted distance, and give 0.22 eV to phonons, so the emission peaks at 0.75 eV. Of that relaxation, 0.09 eV is the correction for the cell's size, mostly for the ions' polarisation beyond it. The motion and its forces are only those within the cell. By the forces that set off that motion, the phonons' mean energy is 12 meV, and so the Huang–Rhys factor is 18. That makes the band 0.12 eV wide at half its height in the cold, and 0.25 eV at 300 K. The two states' parabolas cross 0.63 eV up, which is the classical barrier to capture without light. Any error in HSE06's gap passes into these energies. Stiff modes rule the phonons' mean energy, so the Huang–Rhys factor is a lower bound. In our tests in GaN, this method's emission peaks were 0.15 to 0.9 eV too low.", "The level (+1/0) lies inside r²SCAN's own valence band, and would leave the gap if it moved with that edge to HSE06's. Only the nearest neighbours are listed, so longer bonds may be left out."]}, "run_times": {"this_property": ["Our DFT code, r²SCAN single point, 2 runs (20 atoms): 14 s (16 k-points) and 23 s (48 k-points) on 4 vCPUs.", "Our DFT code, r²SCAN single point with band energies, 4 runs (20 atoms, 36 k-points): from 42 s (bands at 4 k-points) to 93 s (bands at 19 k-points) on 4 vCPUs, summing to 5.1 min.", "Our DFT code, HSE06 single point with band energies (20 atoms, 10 k-points, bands at 4 k-points): 2.5 min on 32 vCPUs (Intel Xeon).", "Our DFT code, r²SCAN single point with band energies (20 atoms, 30 k-points, bands at 4 k-points): 60 s on 4 vCPUs (Intel Xeon).", "Our DFT code, r²SCAN DFPT Γ-point phonons, permittivity and Born charges with their ground state (20 atoms, 36 k-points, 108-point k-mesh for the density and further k-points of its own for the field's response): 11 min on 16 vCPUs (Intel Xeon).", "pydefect, finite-size charge corrections, 11 runs: 2 to 4 s each on 4 vCPUs (AMD EPYC), summing to 32 s.", "Its runs, timed or not, include those on the perfect crystal, and any on an element, but not those behind its hull of competing phases."]}}